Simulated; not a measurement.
{"formula": "Sr3Zn7Ga4", "space_group": "C2/m", "property": "relaxed structure and formation energy", "method": {"name": "r²SCAN", "program": "dft", "known_error": "On alloys and other crystals with few anions or none in our tests, it missed measured formation enthalpies by 0.05 eV per atom and volumes by 1.5% on average. Its competing phases and elements may have used any of our builds. Put on one zero, their energies agreed within 0.13 meV per atom in nine of ten, but about one magnetic run in fifty ended in another state."}, "notes": ["A learned potential took the relaxation's first steps, and DFT finished it. No distortion of lower symmetry was looked for, except any that an order of spins or orbitals brings, so the crystal may be unstable against one.", "The hull is built from a list of measured and predicted phases of these elements, in the same method. Most of those were relaxed by a learned potential and then loosely by DFT, which in a few left the potential's cell as it was.", "The states at the Fermi level are averaged over about 0.1 eV.", "A label such as Sr1 counts that element's sites, in the structure's order.", "The formation energy is relative to fcc Sr (ferromagnetic in r²SCAN, unlike the real metal; the moments lower that metal by about 8 meV per Sr atom), hcp Zn and α-Ga.", "Our list of phases has no other structure of this formula, so none was compared."], "structure": {"cell": {"a": 16.28, "b": 4.389, "c": 9.842, "beta": 126.91}, "sites": [["Sr", "2a", 0, 0, 0], ["Sr", "4i", 0.3007, 0, 0.3009], ["Zn", "2c", 0, 0, 0.5], ["Zn", "4i", 0.1355, 0, 0.8601], ["Zn", "4i", 0.3368, 0, 0.6906], ["Zn", "4i", 0.4984, 0, 0.296], ["Ga", "4i", 0.1313, 0, 0.4127], ["Ga", "4i", 0.3362, 0, 0.9773]], "relaxed_in": "r²SCAN", "before_relaxation": {"source": "a calculated one from the Alexandria database", "space_group": "C2/m", "cell": {"a": 16.457, "b": 4.464, "c": 9.92, "beta": 126.95}, "sites": [["Sr", "2a", 0, 0, 0], ["Sr", "4i", 0.3027, 0, 0.3016], ["Zn", "2c", 0, 0, 0.5], ["Zn", "4i", 0.1357, 0, 0.8606], ["Zn", "4i", 0.3367, 0, 0.6944], ["Zn", "4i", 0.4987, 0, 0.2917], ["Ga", "4i", 0.1336, 0, 0.415], ["Ga", "4i", 0.3357, 0, 0.9741]]}}, "values": {"formation_energy_eV_per_atom": -0.308, "energy_above_hull_meV_per_atom": 88, "cohesive_energy_eV_per_atom": 2.24, "band_gap_eV": 0.0, "states_at_fermi_level_per_eV_per_atom": 0.33, "unenhanced_sommerfeld_coefficient_mJ_per_K2_per_mol_of_atoms": 0.79, "density_g_per_cm3": 5.9, "volume_Å3_per_atom": 20.08, "magnetic_order": "none", "dimensions_of_bonding": 3, "is_polar": false, "nearest_neighbours_Å": {"Zn–Ga": 2.59, "Zn–Zn": 2.61, "Sr–Ga": 3.15, "Sr–Zn": 3.17}, "neighbours": {"Sr1": "10 Zn (2 at 3.23, 4 at 3.38 and 4 at 3.66 Å), 6 Ga (2 at 3.26 and 4 at 3.36 Å) and 2 Sr at 3.91 Å", "Sr2": "6 Ga at 3.15 to 3.56 Å, 10 Zn at 3.17 to 3.51 Å and 1 Sr at 3.91 Å", "Zn1": "2 Ga at 2.74 Å, 6 Zn (2 at 2.83 and 4 at 2.96 Å) and 4 Sr at 3.40 Å [cuboctahedron]", "Zn2": "3 Ga (2 at 2.59 and 1 at 2.74 Å), 3 Zn (2 at 2.81 and 1 at 2.83 Å) and 4 Sr (2 at 3.22, 1 at 3.23 and 1 at 3.47 Å)", "Zn3": "4 Ga (2 at 2.60, 1 at 2.77 and 1 at 2.83 Å), 1 Zn at 2.61 Å and 5 Sr (2 at 3.17, 2 at 3.38 and 1 at 3.51 Å)", "Zn4": "5 Zn (1 at 2.61, 2 at 2.81 and 2 at 2.96 Å), 3 Ga (1 at 2.62 and 2 at 2.80 Å) and 4 Sr (1 at 3.25, 1 at 3.29 and 2 at 3.66 Å)", "Ga1": "6 Zn at 2.60 to 2.80 Å and 4 Sr (2 at 3.20, 1 at 3.26 and 1 at 3.53 Å) [1 more Zn at 3.47 Å]", "Ga2": "5 Zn at 2.59 to 2.83 Å and 5 Sr (2 at 3.15, 2 at 3.36 and 1 at 3.56 Å)"}, "shortest_distances_of_other_pairs_Å": {"Ga–Ga": 3.8}, "lowest_mixture_of_other_formulas": [{"formula": "SrGa2", "space_group": "P6/mmm", "share_of_atoms": 0.429, "formation_energy_eV_per_atom": -0.602, "structure_is_from": "the Materials Project"}, {"formula": "SrZn5", "space_group": "Pnma", "share_of_atoms": 0.318, "formation_energy_eV_per_atom": -0.26, "structure_is_from": "the Materials Project"}, {"formula": "Sr4Zn51", "space_group": "R-3", "share_of_atoms": 0.254, "formation_energy_eV_per_atom": -0.219, "structure_is_from": "the Materials Project"}], "energy_above_that_mixture_meV_per_atom": 88}, "notes_on_the_results": {"notes": ["No lower state came from starting with parallel spins."]}, "run_times": {"relaxation_and_ground_state": ["The learned potential PET-MAD, first guess at the structure, which DFT may not use (14 atoms): 15 s on 4 vCPUs (AMD EPYC).", "r²SCAN single point, 2 runs (14 atoms): 16 s (135 k-points, light settings) and 40 s (40 k-points, spin-polarised) on 4 vCPUs (Intel Xeon).", "r²SCAN single point, 3 runs (14 atoms): from 11 s (324 k-points) to 12 s (135 k-points, spin-polarised, light settings) on 16 vCPUs (AMD EPYC), summing to 34 s.", "r²SCAN relaxation, 2 runs (14 atoms): 14 s (135 k-points, 6 steps) and 19 s (324 k-points, 4 steps) on 16 vCPUs (AMD EPYC).", "r²SCAN single point with band energies (14 atoms, 160 k-points, bands at 214 k-points): 20 s on 16 vCPUs (AMD EPYC).", "Together these used 28 vCPU-minutes."]}}